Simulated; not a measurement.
{"formula": "Ba2OS", "space_group": "Pmn2_1", "property": "infrared spectrum", "method": {"name": "r²SCAN+rVV10, from the harmonic vibrations at Γ and the Born charges, with the response to a field in r²SCAN", "program": "dft", "known_error": "In our tests of r²SCAN on 200 measured infrared and Raman lines of 41 crystals, half of the frequencies were within 1.6% and nine in ten within 7%, soft ones worst, but no intensity was compared with a measurement."}, "notes": ["By symmetry, the optical modes are 4A2, seen in Raman spectra alone; and 7A1 + 3B1 + 7B2, seen in both Raman and infrared spectra.", "Only a few kinds of bond are examined in naming a mode's motion, so it may also stretch others.", "The lines are at their harmonic, transverse frequencies. Stability away from Γ wasn't calculated. Intensities are areas, averaged over directions and for a mole of the formula as it's written. A relative one has the largest as 100, and is null where symmetry forbids the line. Brackets give the direction of the field that is absorbed. Only the main shares of the kinetic energy are given.", "The remaining notes are on the crystal's structure and ground state.", "The gap in r²SCAN+rVV10 is typically 20 to 30% too narrow, by our tests."], "caution": "Some of these results are doubtful; see the notes after them.", "structure": {"cell": {"a": 4.083, "b": 8.37, "c": 6.304}, "sites": [["Ba", "2a", 0, 0.0867, 0], ["Ba", "2a", 0, 0.6505, 0.0547], ["O", "2a", 0, 0.1193, 0.5964], ["S", "2a", 0, 0.6364, 0.5616]], "relaxed_in": "r²SCAN+rVV10", "starting_structure": "a calculated one from the Open Quantum Materials Database"}, "values": {"infrared_active_lines": 17, "strongest_line_cm-1": 153, "its_intensity_km_per_mol": 520, "total_intensity_km_per_mol": 2205, "highest_polar_longitudinal_frequency_cm-1": 356, "lines": [{"frequency_cm-1": 51, "symmetry": "A2", "relative_intensity": null, "raman_active": true, "kinetic_energy": "Ba 96%"}, {"frequency_cm-1": 52, "symmetry": "A1 (∥ c)", "relative_intensity": 0, "raman_active": true, "kinetic_energy": "Ba 88%"}, {"frequency_cm-1": 58, "symmetry": "B1 (∥ a)", "relative_intensity": 5, "raman_active": true, "kinetic_energy": "Ba 97%"}, {"frequency_cm-1": 75, "symmetry": "A2", "relative_intensity": null, "raman_active": true, "kinetic_energy": "Ba 90%"}, {"frequency_cm-1": 80, "symmetry": "B2 (∥ b)", "relative_intensity": 0, "raman_active": true, "kinetic_energy": "Ba 88%"}, {"frequency_cm-1": 89, "symmetry": "A1 (∥ c)", "relative_intensity": 0, "raman_active": true, "kinetic_energy": "Ba 93%"}, {"frequency_cm-1": 117, "symmetry": "B2 (∥ b)", "relative_intensity": 12, "raman_active": true, "kinetic_energy": "Ba 93%"}, {"frequency_cm-1": 127, "symmetry": "A1 (∥ c)", "relative_intensity": 0, "raman_active": true, "kinetic_energy": "Ba 98%"}, {"frequency_cm-1": 136, "symmetry": "B2 (∥ b)", "relative_intensity": 7, "raman_active": true, "kinetic_energy": "Ba 94%"}, {"frequency_cm-1": 153, "symmetry": "B1 (∥ a)", "relative_intensity": 100, "raman_active": true, "kinetic_energy": "S 70%, Ba 17%"}, {"frequency_cm-1": 155, "symmetry": "A2", "relative_intensity": null, "raman_active": true, "kinetic_energy": "S 55%, O 31%", "motion": "stretches Ba–O"}, {"frequency_cm-1": 169, "symmetry": "A1 (∥ c)", "relative_intensity": 35, "raman_active": true, "kinetic_energy": "S 59%, O 25%, Ba 16%"}, {"frequency_cm-1": 170, "symmetry": "B2 (∥ b)", "relative_intensity": 99, "raman_active": true, "kinetic_energy": "S 61%, Ba 21%, O 18%"}, {"frequency_cm-1": 183, "symmetry": "A1 (∥ c)", "relative_intensity": 17, "raman_active": true, "kinetic_energy": "S 71%, O 18%"}, {"frequency_cm-1": 185, "symmetry": "A2", "relative_intensity": null, "raman_active": true, "kinetic_energy": "O 66%, S 33%", "motion": "stretches Ba–O"}, {"frequency_cm-1": 193, "symmetry": "B2 (∥ b)", "relative_intensity": 14, "raman_active": true, "kinetic_energy": "S 83%"}, {"frequency_cm-1": 195, "symmetry": "B1 (∥ a)", "relative_intensity": 40, "raman_active": true, "kinetic_energy": "O 79%, S 19%", "motion": "stretches Ba–O"}, {"frequency_cm-1": 222, "symmetry": "A1 (∥ c)", "relative_intensity": 73, "raman_active": true, "kinetic_energy": "O 82%", "motion": "stretches Ba–O"}, {"frequency_cm-1": 257, "symmetry": "B2 (∥ b)", "relative_intensity": 4, "raman_active": true, "kinetic_energy": "O 85%", "motion": "stretches Ba–O"}, {"frequency_cm-1": 298, "symmetry": "A1 (∥ c)", "relative_intensity": 3, "raman_active": true, "kinetic_energy": "O 67%, S 31%", "motion": "stretches Ba–O"}, {"frequency_cm-1": 300, "symmetry": "B2 (∥ b)", "relative_intensity": 13, "raman_active": true, "kinetic_energy": "O 75%, S 24%", "motion": "stretches Ba–O"}]}, "ground_state": {"method": "r²SCAN+rVV10", "program": "dft", "energy_above_hull_meV_per_atom": 78, "magnetic_order": "none"}, "notes_on_the_results": {"notes": ["The second strongest line, at 170 cm⁻¹, is 99% as strong as the strongest, so a small error could make them change places.", "The Born charges, as means over directions and each element's atoms, are 2.60 for Ba, −2.72 for O and −2.47 for S."]}, "run_times": {"this_property": ["r²SCAN+rVV10 finite-difference Γ-point phonons with their ground state (8 atoms, 80 k-points): 44 s on 16 vCPUs (Intel Xeon).", "r²SCAN DFPT permittivity and Born charges with their ground state (8 atoms, 80 k-points, further k-points of its own for the field's response): 18 s on 16 vCPUs (Intel Xeon).", "Together these used 17 vCPU-minutes."]}}